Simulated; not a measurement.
{"subject": "A step of wet etching: the Si–Si bond of SiH–Si across the dimer of a nine-atom cage cut from Si(100) and capped with H, attacked in water by F⁻, with 3 further water molecules", "context": "The cluster is a free molecule that stands for one site of silicon, with no lattice to hold it. The etchant is met in ammonium fluoride and buffered HF. Clusters and etchants are crossed systematically, so this needn't be a workable etch, and one step's rate isn't a film's etch rate.", "cluster_smiles": "[SiH2]1[SiH]2[SiH2][SiH:1]3[SiH2][SiH]1[SiH2][SiH:2]3[SiH2]2", "etchant_smiles": "[F-:3]", "numbered_atoms": "1 is the centre, 2 leaves it, and 3 or an atom like it attacks. Protons on N, O, S and halogens are free to move, so the names are of the starting forms.", "total_charge": -1, "method": {"search": "A learned potential (OrbMol-v2), with a correction for the solvent that we fitted to DFT, searched at random for the complexes, intermediates and saddles, with protons passing directly or by way of the other molecules. It kept only paths on which the named etchant breaks the named bond, though a water may bind the centre too, and which leave the cluster's other bonds whole. So an attack by another of the molecules, on another bond or on a capping group may be faster. Most of that search ran on a quicker network that we taught to copy the potential, which then refined the lowest. All structures are closed shells, so no path by way of radicals, or of the solid's own electrons and holes, was searched.", "structures_and_vibrations": "B3LYP-D4 in PySCF, in a C-PCM continuum of water with SMD's radii (but at least 2 Å for metals), then converged the lowest candidates, followed each saddle downhill to both its ends by relaxations in short steps, and gave the vibrations, by differences of its forces. Its basis is def2-SVP on H to F, and def2-TZVP on heavier atoms without the main groups' f functions, with diffuse functions on N, chalcogens and halogens. Every structure, vibration and energy here is from DFT or beyond. ", "energies": "Final energies are single points by PySCF, in the def2-TZVPD basis with density fitting, in SMD's continuum of water at 25 °C, with SMD18's radii for Br and I and at least 2 Å for each metal. Elements past Kr have def2's scalar-relativistic core potentials, and there is no other relativity, no spin–orbit coupling and no counterpoise correction. The second continuum is C-PCM, with 1.2 times the van der Waals radii (1.32 Å for H, and at least 2.4 Å for metals) and no surface tensions. The values in a vacuum are on the same structures. There most ions with two or more negative charges don't bind their last electrons, which only the basis holds in. CCSD(T) is a composite estimate of its basis limit in a vacuum, with ωB97M-V's solvation energy added: Hartree–Fock in quadruple zeta, MP2's correlation extrapolated from triple and quadruple zeta (both by PySCF), and Psi4's DLPNO-CCSD(T) less its local MP2 in triple zeta, with its normal cut-offs, but for a tight one on pairs and looser ones on triples. The bases are jun-cc-pV(n+d)Z for H, B to F and Al to Cl, cc-pwCVnZ for the d block, and aug-cc-pwCVnZ less its highest diffuse shell for the heavier p block, with core potentials from Cu on. The d block's outer cores and the heavier p block's d shells are correlated, and other cores are frozen. On 14 small reactions of ours, the local approximation was 0.014 eV (0.6% of their mean size) from canonical CCSD(T) on average, and at most 0.04 eV (3%), and bound every complex a little too weakly.", "charges_and_bond_orders": "Charges, Wiberg's bond orders (both in intrinsic atomic orbitals) and frontier levels are ωB97M-V's in SMD. Atoms are numbered by their lines in that point's own structure, and angles are in degrees.", "free_energies": "A free energy adds to each method's energy the zero-point and thermal terms of a rigid rotor and harmonic oscillator, with Grimme's free-rotor entropy for soft modes, at 1 mol/L. Each state is the lowest arrangement that was found for it, with no symmetry number or entropy of conformers, so values are for one bond. Changes of conformer and of hydrogen bonds, the moves of protons away from an intermediate's centre or within the reactants' and products' complexes, and a metal's uptake of water are all taken to be fast.", "barriers_and_rates": "The barrier is the largest rise in free energy along the path, from the separate reactants, their complex, or any intermediate that is reached before that rise's top. B3LYP-D4, with estimated thermal terms, judges which minima off the path are so reached. But where such a minimum seemed deep enough to raise the barrier, and its way in lay within about 30 kJ/mol of that top, ωB97M-V at 25 °C settles it for all methods. Every method's barrier is along the path that is lowest by ωB97M-V, which needn't be its own lowest. Rates are Eyring's, with no tunnelling or recrossing. The continuum is that of pure water at 25 °C at every temperature, which is a rough stand-in for a hot or concentrated bath, and its own entropy is counted in the energy. Bringing molecules together costs a gas's entropy here, so a barrier from the separate reactants probably grows too fast with temperature, by roughly 15 kJ/mol in 100 K, and these rates give no reliable activation energy."}, "known_errors": "These calculations missed their check against measurements, in every method. On 31 measured rates of molecules in water, ωB97M-V's barriers are 13 kJ/mol (17%) off on average, which is over a hundredfold in rate. It orders 49 of 53 clearly different pairs of molecules' rates rightly, but its differences are about as far off as the measured ones are large. Against 19 etch rates of Si, Ge and their compounds, each taken as one site's barrier, it's 27 kJ/mol (30%) off, and orders only 16 of 21 clear pairs rightly, so it doesn't predict selectivities. Its 22 activation energies are 30 kJ/mol (51%) too low on average. No molecule tested an oxidation, fluoride's attack on Si, or any bond of Si or Ge but Si–O, and nothing tested HfO₂, ZrO₂, a low-k film or any III–V compound but AlN. For Si–Si and Si–H bonds, ωB97M-V's barriers are 4 kJ/mol (5%) off on average against five etch rates of silicon, in baths with no oxidant. In our own tests, three new searches in place of the one, with an earlier and less thorough way of following them up, moved 102 barriers by 4 kJ/mol (6%) on average, 13 of them by over 10, and by at most 26. Converging and vibrating the structures again in a triple-zeta basis on every atom moved 21 smaller cases' barriers by 1.2 kJ/mol (1.4%) on average, and by at most 4. The forces leave out the grid's response. Adding it, on a finer grid, moved 34 structures' free energies by 0.3 kJ/mol on average (0.4% of a typical barrier), and by at most 3.", "separate_reactants": {"about": "The zero of every level is the cluster alone at 1 mol/L, and the etchant together with its waters at 1 mol/L, each in the continuum.", "cluster": {"centre": "Si4", "centre's_charge": 0.05, "centre's_neighbours": [{"atoms": "Si4–Si8", "group": "SiH(Si)(Si), which leaves", "length_ang": 2.376, "bond_order": 0.98, "charge": 0.04}, {"atoms": "Si4–Si3", "group": "SiH₂(Si)", "length_ang": 2.353, "bond_order": 0.99, "charge": 0.24, "angle_from_the_leaving_atom": 105}, {"atoms": "Si4–Si5", "group": "SiH₂(Si)", "length_ang": 2.353, "bond_order": 0.99, "charge": 0.24, "angle_from_the_leaving_atom": 105}, {"atoms": "Si4–H15", "group": "H", "length_ang": 1.489, "bond_order": 0.96, "charge": -0.08, "angle_from_the_leaving_atom": 114}], "highest_filled_eV": -8.945, "lowest_empty_eV": 0.28}, "etchant_with_its_waters": {"molecules": "F⁻ + 3 H₂O", "highest_filled_eV": -11.043, "imaginary_modes_counted_as_real_per_cm": ["44i"]}}, "mechanism": "associative: the centre takes a new group, and the bond breaks afterwards", "lowest_path_found": [{"point": "the reactants' complex", "molecules": "Si₉H₁₄ + F⁻ + 3 H₂O", "free_energy_at_25_C_kJ_per_mol": {"ωB97M-V": 31.5, "PBE0-D3(BJ)": 31.9, "r²SCAN-D4": 30.7, "LC-ωPBE-D3(BJ)": 31.7, "ωB97M-V in C-PCM": 40.4}, "energy_without_thermal_terms_by_ωB97M-V_kJ_per_mol": -26.0, "centre": "Si4", "centre's_charge": 0.05, "centre's_neighbours": [{"atoms": "Si4–Si8", "group": "SiH(Si)(Si), which leaves", "length_ang": 2.374, "bond_order": 0.98, "charge": 0.04}, {"atoms": "Si4–Si3", "group": "SiH₂(Si)", "length_ang": 2.352, "bond_order": 0.99, "charge": 0.24, "angle_from_the_leaving_atom": 105}, {"atoms": "Si4–Si5", "group": "SiH₂(Si)", "length_ang": 2.354, "bond_order": 0.99, "charge": 0.24, "angle_from_the_leaving_atom": 105}, {"atoms": "Si4–H19", "group": "H", "length_ang": 1.489, "bond_order": 0.96, "charge": -0.08, "angle_from_the_leaving_atom": 114}]}, {"point": "saddle 1", "what": "Between the two ends of its descents, Si4–F10 forms.", "unstable_mode_per_cm": "111i", "that_mode_mostly_changes": ["Si4–F10"], "free_energy_at_25_C_kJ_per_mol": {"ωB97M-V": 70.9, "PBE0-D3(BJ)": 76.1, "r²SCAN-D4": 71.6, "LC-ωPBE-D3(BJ)": 80.1, "ωB97M-V in C-PCM": 65.6}, "energy_without_thermal_terms_by_ωB97M-V_kJ_per_mol": 12.1, "centre": "Si4", "centre's_charge": 0.23, "centre's_neighbours": [{"atoms": "Si4–Si8", "group": "SiH(Si)(Si), which leaves", "length_ang": 2.449, "bond_order": 0.86, "charge": -0.05}, {"atoms": "Si4–Si3", "group": "SiH₂(Si)", "length_ang": 2.346, "bond_order": 0.98, "charge": 0.25, "angle_from_the_leaving_atom": 99}, {"atoms": "Si4–Si5", "group": "SiH₂(Si)", "length_ang": 2.347, "bond_order": 0.98, "charge": 0.23, "angle_from_the_leaving_atom": 99}, {"atoms": "Si4–F10", "group": "F", "length_ang": 2.264, "bond_order": 0.14, "charge": -0.74, "hydrogen_bonds_accepted": 1, "angle_from_the_leaving_atom": 175}, {"atoms": "Si4–H19", "group": "H", "length_ang": 1.484, "bond_order": 0.93, "charge": -0.11, "angle_from_the_leaving_atom": 98}]}, {"point": "intermediate 1", "what": "an adduct", "molecules": "Si₉H₁₄F⁻ + 3 H₂O", "free_energy_at_25_C_kJ_per_mol": {"ωB97M-V": 50.6, "PBE0-D3(BJ)": 56.3, "r²SCAN-D4": 52.5, "LC-ωPBE-D3(BJ)": 64.5, "ωB97M-V in C-PCM": 47.7}, "energy_without_thermal_terms_by_ωB97M-V_kJ_per_mol": -9.4, "centre": "Si4", "centre's_charge": 0.39, "centre's_neighbours": [{"atoms": "Si4–Si8", "group": "SiH(Si)(Si), which leaves", "length_ang": 2.376, "bond_order": 0.94, "charge": 0.02}, {"atoms": "Si4–Si3", "group": "SiH₂(Si)", "length_ang": 2.481, "bond_order": 0.8, "charge": 0.06, "angle_from_the_leaving_atom": 95}, {"atoms": "Si4–Si5", "group": "SiH₂(Si)", "length_ang": 2.353, "bond_order": 0.96, "charge": 0.2, "angle_from_the_leaving_atom": 109}, {"atoms": "Si4–F10", "group": "F", "length_ang": 1.908, "bond_order": 0.26, "charge": -0.68, "hydrogen_bonds_accepted": 1, "angle_from_the_leaving_atom": 87}, {"atoms": "Si4–H19", "group": "H", "length_ang": 1.493, "bond_order": 0.9, "charge": -0.14, "angle_from_the_leaving_atom": 125}]}, {"point": "held point 1", "what": "No lower saddle was found for this part, in which Si4–Si8 breaks. In its place this is the structure relaxed with Si4–Si8 held apart, from which DFT falls to the bonded side when it's let go.", "force_left_on_that_bond_eV_per_ang": 0.06, "free_energy_at_25_C_kJ_per_mol": {"ωB97M-V": 61.0, "PBE0-D3(BJ)": 74.5, "r²SCAN-D4": 67.1, "LC-ωPBE-D3(BJ)": 89.4, "ωB97M-V in C-PCM": 56.2}, "energy_without_thermal_terms_by_ωB97M-V_kJ_per_mol": 1.3, "centre": "Si4", "centre's_charge": 0.7, "centre's_neighbours": [{"atoms": "Si4–Si8", "group": "SiH(Si)(Si), which leaves", "length_ang": 3.818, "bond_order": 0.07, "charge": -0.43}, {"atoms": "Si4–Si3", "group": "SiH₂(Si)", "length_ang": 2.359, "bond_order": 0.97, "charge": 0.18, "angle_from_the_leaving_atom": 80}, {"atoms": "Si4–Si5", "group": "SiH₂(Si)", "length_ang": 2.357, "bond_order": 0.97, "charge": 0.19, "angle_from_the_leaving_atom": 83}, {"atoms": "Si4–F10", "group": "F", "length_ang": 1.675, "bond_order": 0.55, "charge": -0.59, "hydrogen_bonds_accepted": 1, "angle_from_the_leaving_atom": 170}, {"atoms": "Si4–H19", "group": "H", "length_ang": 1.479, "bond_order": 0.93, "charge": -0.14, "angle_from_the_leaving_atom": 67}]}, {"point": "intermediate 2", "what": "an intermediate with the bond broken and a new group on the centre", "molecules": "Si₉H₁₄F⁻ + 3 H₂O", "free_energy_at_25_C_kJ_per_mol": {"ωB97M-V": 57.2, "PBE0-D3(BJ)": 68.1, "r²SCAN-D4": 61.5, "LC-ωPBE-D3(BJ)": 82.9, "ωB97M-V in C-PCM": 53.7}, "energy_without_thermal_terms_by_ωB97M-V_kJ_per_mol": -1.9, "centre": "Si4", "centre's_charge": 0.73, "centre's_neighbours": [{"atoms": "Si4–Si8", "group": "SiH(Si)(Si), which leaves", "length_ang": 3.945, "bond_order": 0.05, "charge": -0.44}, {"atoms": "Si4–Si3", "group": "SiH₂(Si)", "length_ang": 2.358, "bond_order": 0.97, "charge": 0.18, "angle_from_the_leaving_atom": 79}, {"atoms": "Si4–Si5", "group": "SiH₂(Si)", "length_ang": 2.357, "bond_order": 0.97, "charge": 0.18, "angle_from_the_leaving_atom": 82}, {"atoms": "Si4–F10", "group": "F", "length_ang": 1.662, "bond_order": 0.57, "charge": -0.61, "hydrogen_bonds_accepted": 0, "angle_from_the_leaving_atom": 169}, {"atoms": "Si4–H19", "group": "H", "length_ang": 1.477, "bond_order": 0.92, "charge": -0.14, "angle_from_the_leaving_atom": 65}]}, {"point": "held point 2", "what": "No lower saddle was found for this part, in which Si4–O13 forms. In its place this is the structure relaxed with Si4–O13 held apart, from which DFT falls to the bonded side when it's let go.", "force_left_on_that_bond_eV_per_ang": 0.06, "free_energy_at_25_C_kJ_per_mol": {"ωB97M-V": 70.9, "PBE0-D3(BJ)": 87.6, "r²SCAN-D4": 79.6, "LC-ωPBE-D3(BJ)": 102.4, "ωB97M-V in C-PCM": 66.2}, "energy_without_thermal_terms_by_ωB97M-V_kJ_per_mol": 8.6, "centre": "Si4", "centre's_charge": 0.73, "centre's_neighbours": [{"atoms": "Si4–Si8", "group": "SiH(Si)(Si), which leaves", "length_ang": 4.745, "bond_order": 0, "charge": -0.41}, {"atoms": "Si4–Si3", "group": "SiH₂(Si)", "length_ang": 2.355, "bond_order": 0.97, "charge": 0.19, "angle_from_the_leaving_atom": 64}, {"atoms": "Si4–Si5", "group": "SiH₂(Si)", "length_ang": 2.355, "bond_order": 0.97, "charge": 0.19, "angle_from_the_leaving_atom": 62}, {"atoms": "Si4–F10", "group": "F", "length_ang": 1.662, "bond_order": 0.57, "charge": -0.61, "hydrogen_bonds_accepted": 0, "angle_from_the_leaving_atom": 141}, {"atoms": "Si4–O13", "group": "OH₂", "length_ang": 3.368, "bond_order": 0.03, "charge": -0.84, "hydrogen_bonds_accepted": 0, "angle_from_the_leaving_atom": 46}, {"atoms": "Si4–H19", "group": "H", "length_ang": 1.488, "bond_order": 0.92, "charge": -0.14, "angle_from_the_leaving_atom": 115}]}, {"point": "intermediate 3", "what": "an intermediate with the bond broken and a new group on the centre", "molecules": "Si₉H₁₆OF⁻ + 2 H₂O", "free_energy_at_25_C_kJ_per_mol": {"ωB97M-V": 66.8, "PBE0-D3(BJ)": 83.2, "r²SCAN-D4": 74.5, "LC-ωPBE-D3(BJ)": 96.4, "ωB97M-V in C-PCM": 58.3}, "energy_without_thermal_terms_by_ωB97M-V_kJ_per_mol": -1.0, "centre": "Si4", "centre's_charge": 0.73, "centre's_neighbours": [{"atoms": "Si4–Si8", "group": "SiH(Si)(Si), which leaves", "length_ang": 4.577, "bond_order": 0, "charge": -0.41}, {"atoms": "Si4–Si3", "group": "SiH₂(Si)", "length_ang": 2.353, "bond_order": 0.96, "charge": 0.19, "angle_from_the_leaving_atom": 71}, {"atoms": "Si4–Si5", "group": "SiH₂(Si)", "length_ang": 2.354, "bond_order": 0.96, "charge": 0.19, "angle_from_the_leaving_atom": 66}, {"atoms": "Si4–F10", "group": "F", "length_ang": 1.719, "bond_order": 0.47, "charge": -0.65, "hydrogen_bonds_accepted": 0, "angle_from_the_leaving_atom": 140}, {"atoms": "Si4–O13", "group": "OH₂", "length_ang": 2.242, "bond_order": 0.24, "charge": -0.75, "hydrogen_bonds_accepted": 0, "angle_from_the_leaving_atom": 43}, {"atoms": "Si4–H19", "group": "H", "length_ang": 1.483, "bond_order": 0.92, "charge": -0.15, "angle_from_the_leaving_atom": 123}]}, {"point": "saddle 2", "what": "Between the two ends of its descents, H33 moves from O13 to Si8.", "unstable_mode_per_cm": "994i", "that_mode_mostly_changes": ["O13–H33", "Si8–H33"], "free_energy_at_25_C_kJ_per_mol": {"ωB97M-V": 82.7, "PBE0-D3(BJ)": 92.4, "r²SCAN-D4": 77.1, "LC-ωPBE-D3(BJ)": 101.3, "ωB97M-V in C-PCM": 78.8}, "energy_without_thermal_terms_by_ωB97M-V_kJ_per_mol": 26.3, "centre": "Si4", "centre's_charge": 0.75, "centre's_neighbours": [{"atoms": "Si4–Si8", "group": "SiH(Si)(Si), which leaves", "length_ang": 4.298, "bond_order": 0, "charge": -0.21}, {"atoms": "Si4–Si3", "group": "SiH₂(Si)", "length_ang": 2.358, "bond_order": 0.95, "charge": 0.18, "angle_from_the_leaving_atom": 74}, {"atoms": "Si4–Si5", "group": "SiH₂(Si)", "length_ang": 2.357, "bond_order": 0.95, "charge": 0.19, "angle_from_the_leaving_atom": 71}, {"atoms": "Si4–F10", "group": "F", "length_ang": 1.812, "bond_order": 0.38, "charge": -0.65, "hydrogen_bonds_accepted": 1, "angle_from_the_leaving_atom": 141}, {"atoms": "Si4–O13", "group": "OH₂", "length_ang": 1.94, "bond_order": 0.4, "charge": -0.8, "hydrogen_bonds_accepted": 0, "angle_from_the_leaving_atom": 41}, {"atoms": "Si4–H19", "group": "H", "length_ang": 1.486, "bond_order": 0.91, "charge": -0.16, "angle_from_the_leaving_atom": 128}], "other_changing_bonds": [{"atoms": "Si8–H33", "length_ang": 1.852, "bond_order": 0.54}, {"atoms": "O13–H33", "length_ang": 1.254, "bond_order": 0.38}], "other_imaginary_modes_counted_as_real_per_cm": ["14i"]}, {"point": "the products' complex", "molecules": "Si₉H₁₆OF⁻ + 2 H₂O", "free_energy_at_25_C_kJ_per_mol": {"ωB97M-V": -26.6, "PBE0-D3(BJ)": 4.5, "r²SCAN-D4": -14.9, "LC-ωPBE-D3(BJ)": -7.6, "ωB97M-V in C-PCM": -27.4}, "energy_without_thermal_terms_by_ωB97M-V_kJ_per_mol": -84.4, "centre": "Si4", "centre's_charge": 0.79, "centre's_neighbours": [{"atoms": "Si4–Si8", "group": "SiH₂(Si)(Si), which leaves", "length_ang": 4.745, "bond_order": 0, "charge": 0.21}, {"atoms": "Si4–Si3", "group": "SiH₂(Si)", "length_ang": 2.355, "bond_order": 0.93, "charge": 0.17}, {"atoms": "Si4–Si5", "group": "SiH₂(Si)", "length_ang": 2.356, "bond_order": 0.94, "charge": 0.17}, {"atoms": "Si4–F10", "group": "F", "length_ang": 1.915, "bond_order": 0.32, "charge": -0.66, "hydrogen_bonds_accepted": 1}, {"atoms": "Si4–O12", "group": "OH", "length_ang": 1.795, "bond_order": 0.53, "charge": -0.91, "hydrogen_bonds_accepted": 1}, {"atoms": "Si4–H19", "group": "H", "length_ang": 1.487, "bond_order": 0.9, "charge": -0.17}]}], "barrier": {"at_25_C_kJ_per_mol": {"ωB97M-V": 82.7, "PBE0-D3(BJ)": 92.4, "r²SCAN-D4": 79.6, "LC-ωPBE-D3(BJ)": 102.4, "ωB97M-V in C-PCM": 78.8}, "range_over_the_methods_kJ_per_mol": 23.6, "that_range_as_percent_of_ωB97M-V's_barrier": 29, "by_ωB97M-V_it_runs": "from the separate reactants to saddle 2", "its_parts_by_ωB97M-V_kJ_per_mol": {"energy_in_a_vacuum": -78.2, "the_continuum": 104.4, "zero_point_energy": -3.2, "thermal_enthalpy": -2.2, "minus_T_times_entropy": 61.9}, "the_same_rise_by_the_structures'_B3LYP-D4_kJ_per_mol": 100.9}, "rates": [{"celsius": 25, "barrier_by_ωB97M-V_kJ_per_mol": 82.7, "log10_of_the_rate_per_second_with_1_mol_per_L_of_etchant": {"ωB97M-V": -1.7, "PBE0-D3(BJ)": -3.4, "r²SCAN-D4": -1.2, "LC-ωPBE-D3(BJ)": -5.1, "ωB97M-V in C-PCM": -1.0}, "log10_of_the_dilute_rate_constant_from_the_separate_reactants_by_ωB97M-V_L_per_mol_s": -1.7}, {"celsius": 80, "barrier_by_ωB97M-V_kJ_per_mol": 94.0, "log10_of_the_rate_per_second_with_1_mol_per_L_of_etchant": {"ωB97M-V": -1.0, "PBE0-D3(BJ)": -2.5, "r²SCAN-D4": -0.5, "LC-ωPBE-D3(BJ)": -3.8, "ωB97M-V in C-PCM": -0.5}}], "another_path": {"mechanism": "associative: the centre takes a new group, and the bond breaks afterwards", "points": ["the reactants' complex", "saddle 1", "intermediate 1", "held point 1", "intermediate 2", {"point": "saddle 3", "what": "Between the two ends of its descents, Si4–O13 forms and H33 moves from O13 to Si8.", "unstable_mode_per_cm": "980i", "that_mode_mostly_changes": ["O13–H33", "Si8–H33"], "free_energy_at_25_C_kJ_per_mol": {"ωB97M-V": 83.5, "PBE0-D3(BJ)": 92.9, "r²SCAN-D4": 76.6, "LC-ωPBE-D3(BJ)": 101.5, "ωB97M-V in C-PCM": 77.0}, "energy_without_thermal_terms_by_ωB97M-V_kJ_per_mol": 26.5, "centre": "Si4", "centre's_charge": 0.75, "centre's_neighbours": [{"atoms": "Si4–Si8", "group": "SiH(Si)(Si), which leaves", "length_ang": 4.311, "bond_order": 0, "charge": -0.21}, {"atoms": "Si4–Si3", "group": "SiH₂(Si)", "length_ang": 2.356, "bond_order": 0.95, "charge": 0.18, "angle_from_the_leaving_atom": 72}, {"atoms": "Si4–Si5", "group": "SiH₂(Si)", "length_ang": 2.357, "bond_order": 0.95, "charge": 0.19, "angle_from_the_leaving_atom": 70}, {"atoms": "Si4–F10", "group": "F", "length_ang": 1.757, "bond_order": 0.43, "charge": -0.67, "hydrogen_bonds_accepted": 0, "angle_from_the_leaving_atom": 139}, {"atoms": "Si4–O13", "group": "OH₂", "length_ang": 2.037, "bond_order": 0.34, "charge": -0.77, "hydrogen_bonds_accepted": 1, "angle_from_the_leaving_atom": 42}, {"atoms": "Si4–H19", "group": "H", "length_ang": 1.486, "bond_order": 0.91, "charge": -0.16, "angle_from_the_leaving_atom": 127}], "other_changing_bonds": [{"atoms": "Si8–H33", "length_ang": 1.852, "bond_order": 0.54}, {"atoms": "O13–H33", "length_ang": 1.261, "bond_order": 0.38}]}, "the products' complex"], "barrier_at_25_C_kJ_per_mol": {"ωB97M-V": 83.5, "PBE0-D3(BJ)": 92.9, "r²SCAN-D4": 76.6, "LC-ωPBE-D3(BJ)": 101.5, "ωB97M-V in C-PCM": 77.0}}, "net_reaction": {"about": "That bond's reaction with the neutral reagent, between separate molecules in the continuum with no explicit water, each at 1 mol/L but for water, which is pure. Against eight measured equilibria, ωB97M-V's net reactions are 28 kJ/mol (109%) too favourable for the four in which HF replaces a borate's OH, and 6 (47%) off on average for the rest. Against the NBS tables (Wagman et al., J. Phys. Chem. Ref. Data 11, Suppl. 2, 1982), ωB97M-V in SMD hydrates a lone HF 14 kJ/mol (43%) too weakly, and a water 4 kJ/mol (16%) too strongly, which by itself makes the side with HF too high.", "smiles": "F + [SiH2]1[SiH]2[SiH2][SiH]3[SiH2][SiH]1[SiH2][SiH]3[SiH2]2 >> F[SiH]1[SiH2][SiH]2[SiH2][SiH2][SiH2][SiH]([SiH2]1)[SiH2]2", "free_energy_at_25_C_kJ_per_mol": {"ωB97M-V": -72.1, "PBE0-D3(BJ)": -53.1, "r²SCAN-D4": -69.7, "LC-ωPBE-D3(BJ)": -59.8, "CCSD(T)": -62.5, "ωB97M-V in C-PCM": -71.8}, "energy_without_thermal_terms_by_ωB97M-V_kJ_per_mol": -100.7}, "starts_in_the_search": 9664, "series": ["A bond across the dimer of a nine-atom cage cut from Si(100) and capped with H, in which what changes is the centre's groups", "Si–Si bonds of a centre with H in cages cut from silicon, in which what changes is the site", "SiH–Si across the dimer of a nine-atom cage cut from Si(100) and capped with H with each etchant"], "structures_ang": {"the separate cluster": ["Si 0.179 0.973 -2.211", "Si -1.474 -0.580 -1.582", "Si -2.588 0.202 0.332", "Si -0.836 0.200 1.903", "Si 0.384 2.157 1.434", "Si 1.636 1.467 -0.430", "Si 2.528 -0.532 0.420", "Si 0.584 -1.581 1.232", "Si -0.446 -2.489 -0.679", "H 0.963 0.425 -3.353", "H -0.476 2.228 -2.677", "H -2.379 -0.870 -2.729", "H -3.673 -0.747 0.709", "H -3.185 1.555 0.165", "H -1.294 0.101 3.315", "H 1.299 2.521 2.551", "H -0.507 3.316 1.160", "H 2.668 2.452 -0.860", "H 3.221 -1.360 -0.605", "H 3.495 -0.233 1.513", "H 0.843 -2.577 2.307", "H 0.540 -3.127 -1.593", "H -1.480 -3.500 -0.323"], "the reactants' complex": ["Si 0.340 1.484 1.027", "Si 1.269 0.167 -0.688", "Si -0.021 -1.758 -1.064", "Si -2.055 -0.801 -1.753", "Si -3.062 -0.096 0.254", "Si -1.937 1.929 0.639", "Si -2.184 2.932 -1.470", "Si -1.444 1.199 -2.877", "Si 0.904 1.264 -2.733", "F 2.161 -2.096 2.507", "O 3.167 -3.213 0.401", "O 3.521 0.067 2.917", "O -0.341 -2.075 3.169", "H 0.491 0.808 2.343", "H 1.085 2.773 1.096", "H 2.706 -0.113 -0.418", "H -0.204 -2.619 0.133", "H 0.603 -2.573 -2.144", "H -2.911 -1.708 -2.566", "H -4.524 0.146 0.099", "H -2.864 -1.094 1.340", "H -2.508 2.732 1.756", "H -3.615 3.268 -1.710", "H -1.378 4.172 -1.637", "H -1.965 1.290 -4.268", "H 1.424 2.659 -2.766", "H 1.543 0.502 -3.843", "H 3.400 -2.486 -0.193", "H 2.769 -2.768 1.203", "H 2.891 0.729 3.235", "H 2.972 -0.755 2.766", "H -0.848 -1.889 2.366", "H 0.615 -2.076 2.879"], "saddle 1": ["Si -0.507 -3.331 0.619", "Si -1.483 -2.263 2.475", "Si -0.270 -0.306 2.946", "Si -0.492 1.012 1.017", "Si 0.756 0.053 -0.724", "Si -0.400 -1.922 -1.262", "Si -2.518 -1.000 -1.651", "Si -2.722 0.290 0.306", "Si -3.522 -1.301 1.841", "F 1.492 1.851 1.715", "O 4.061 2.004 -1.579", "O 2.400 3.458 -0.008", "O 2.930 1.965 -4.097", "H 0.867 -3.790 0.979", "H -1.292 -4.552 0.276", "H -1.563 -3.214 3.621", "H 1.146 -0.605 3.293", "H -0.885 0.363 4.130", "H -0.756 2.471 1.073", "H 0.758 0.928 -1.932", "H 2.177 -0.205 -0.363", "H 0.187 -2.663 -2.416", "H -3.596 -2.013 -1.836", "H -2.469 -0.171 -2.890", "H -3.722 1.386 0.113", "H -4.500 -2.272 1.272", "H -4.158 -0.681 3.040", "H 3.448 2.529 -0.997", "H 4.020 1.102 -1.226", "H 1.638 3.757 -0.526", "H 2.017 2.827 0.688", "H 3.351 1.981 -3.203", "H 3.607 2.314 -4.694"], "intermediate 1": ["Si -1.555 3.046 -1.218", "Si -0.571 3.434 0.876", "Si -1.612 2.053 2.465", "Si -1.167 -0.311 1.857", "Si -2.845 -0.291 0.208", "Si -1.736 0.734 -1.602", "Si 0.422 -0.178 -1.463", "Si 0.923 0.133 0.818", "Si 1.534 2.400 0.929", "F -0.834 -2.154 1.495", "O 3.465 -2.384 -2.701", "O 2.821 -3.297 -0.174", "O 0.159 -3.947 -0.151", "H -2.912 3.665 -1.257", "H -0.766 3.676 -2.317", "H -0.500 4.903 1.142", "H -3.046 2.470 2.627", "H -0.976 2.435 3.774", "H -1.351 -0.744 3.274", "H -4.047 0.506 0.588", "H -3.341 -1.631 -0.229", "H -2.396 0.486 -2.918", "H 0.392 -1.614 -1.853", "H 1.388 0.511 -2.365", "H 2.026 -0.774 1.258", "H 2.458 2.781 -0.176", "H 2.222 2.733 2.211", "H 4.272 -2.857 -2.950", "H 3.245 -2.723 -1.800", "H 2.880 -2.528 0.415", "H 1.860 -3.539 -0.165", "H -0.241 -3.257 0.437", "H -0.171 -3.735 -1.037"], "held point 1": ["Si -1.791 2.492 -1.703", "Si -0.078 2.554 -0.102", "Si -0.538 0.927 1.526", "Si -1.083 -1.212 0.693", "Si -2.295 -1.244 -1.328", "Si -1.704 0.444 -2.843", "Si 0.483 -0.024 -3.547", "Si 1.809 -0.286 -1.620", "Si 1.970 2.006 -1.107", "F -2.161 -1.823 1.821", "O 1.498 -2.450 3.574", "O -0.977 -1.611 4.495", "O 2.795 -1.100 1.553", "H -3.128 2.686 -1.068", "H -1.606 3.611 -2.673", "H -0.099 3.885 0.581", "H -1.740 1.337 2.313", "H 0.591 0.815 2.490", "H 0.023 -2.193 0.732", "H -3.726 -1.104 -0.927", "H -2.149 -2.590 -1.953", "H -2.715 0.443 -3.943", "H 0.382 -1.290 -4.343", "H 0.870 1.023 -4.549", "H 3.153 -0.476 -2.310", "H 2.227 3.016 -2.186", "H 3.018 2.281 -0.072", "H 1.425 -3.366 3.266", "H 1.919 -1.964 2.823", "H -1.570 -1.710 3.732", "H -0.097 -1.891 4.151", "H 2.960 -0.187 1.839", "H 2.331 -0.999 0.687"], "intermediate 2": ["Si -2.071 2.266 -1.904", "Si -0.298 2.887 -0.500", "Si -0.662 1.953 1.621", "Si -1.268 -0.325 1.631", "Si -2.544 -1.074 -0.204", "Si -2.003 -0.054 -2.244", "Si 0.154 -0.738 -2.863", "Si 1.614 -0.327 -1.064", "Si 1.716 2.009 -1.319", "F -2.274 -0.491 2.944", "O 0.995 -3.456 0.440", "O 2.670 -0.487 2.206", "O 1.974 -3.019 3.054", "H -3.384 2.676 -1.324", "H -1.934 2.970 -3.212", "H -0.292 4.374 -0.339", "H -1.785 2.662 2.305", "H 0.546 2.123 2.481", "H -0.135 -1.219 1.946", "H -3.961 -0.768 0.153", "H -2.429 -2.558 -0.299", "H -3.058 -0.439 -3.231", "H 0.040 -2.199 -3.174", "H 0.458 -0.090 -4.181", "H 2.916 -0.683 -1.764", "H 1.926 2.575 -2.691", "H 2.798 2.619 -0.482", "H 1.304 -3.380 1.371", "H 1.059 -2.536 0.108", "H 2.232 -0.476 1.320", "H 2.250 0.242 2.689", "H 2.212 -2.082 2.847", "H 1.235 -2.955 3.678"], "held point 2": ["Si 1.229 0.286 3.137", "Si 2.120 0.328 0.967", "Si 0.942 1.917 -0.306", "Si -1.149 2.466 0.627", "Si -2.345 0.866 1.874", "Si -0.938 -0.609 3.053", "Si -0.921 -2.631 1.857", "Si -0.484 -2.118 -0.404", "Si 1.821 -1.748 -0.090", "F -0.754 3.598 1.778", "O 1.622 -0.532 -3.911", "O -0.675 1.003 -4.145", "O -2.219 0.461 -1.859", "H 2.083 -0.573 4.009", "H 1.230 1.651 3.739", "H 3.550 0.759 1.033", "H 0.796 1.468 -1.713", "H 1.692 3.209 -0.331", "H -2.017 3.206 -0.328", "H -3.297 0.120 1.010", "H -3.158 1.672 2.833", "H -1.465 -0.735 4.446", "H -2.293 -3.204 2.049", "H -0.018 -3.576 2.595", "H -0.378 -3.550 -0.918", "H 2.542 -1.593 -1.401", "H 2.653 -2.755 0.649", "H 0.143 0.459 -4.060", "H 2.411 -0.022 -4.155", "H -1.118 0.663 -4.937", "H 1.816 -0.860 -3.015", "H -1.679 0.662 -2.656", "H -1.740 -0.288 -1.428"], "intermediate 3": ["Si 1.350 0.509 2.961", "Si 2.172 0.069 0.809", "Si 1.289 1.672 -0.667", "Si -0.872 2.397 -0.082", "Si -2.151 1.422 1.638", "Si -0.930 -0.032 3.032", "Si -1.228 -2.218 2.226", "Si -0.820 -2.179 -0.093", "Si 1.524 -2.063 0.068", "F -0.330 3.714 0.881", "O 0.840 -1.495 -3.826", "O -0.840 0.693 -3.960", "O -1.687 0.756 -1.374", "H 2.084 -0.320 3.962", "H 1.585 1.935 3.333", "H 3.660 0.226 0.819", "H 1.348 1.141 -2.056", "H 2.177 2.873 -0.634", "H -1.599 3.196 -1.098", "H -3.345 0.701 1.115", "H -2.666 2.550 2.471", "H -1.421 0.141 4.435", "H -2.653 -2.565 2.537", "H -0.425 -3.136 3.103", "H -0.953 -3.666 -0.390", "H 2.165 -2.178 -1.290", "H 2.267 -3.073 0.893", "H 1.219 -1.657 -2.945", "H 1.611 -1.431 -4.411", "H -0.300 1.475 -4.150", "H -0.197 -0.057 -3.931", "H -1.378 0.774 -2.318", "H -1.497 -0.175 -1.058"], "saddle 2": ["Si 1.429 -0.373 1.659", "Si 2.147 -1.026 -0.476", "Si 1.406 0.480 -2.128", "Si -0.741 1.379 -1.757", "Si -1.942 1.029 0.242", "Si -0.912 -0.436 1.773", "Si -1.618 -2.596 1.184", "Si -1.083 -2.853 -1.092", "Si 1.247 -3.138 -0.971", "F 0.000 2.870 -1.043", "O -0.279 3.331 3.236", "O 1.433 3.636 1.073", "O -1.618 -0.164 -2.541", "H 1.977 -1.329 2.666", "H 1.966 0.970 2.016", "H 3.642 -1.053 -0.486", "H 1.441 -0.257 -3.428", "H 2.416 1.574 -2.238", "H -1.347 2.197 -2.839", "H -3.301 0.474 -0.030", "H -2.154 2.340 0.924", "H -1.341 -0.072 3.159", "H -3.095 -2.653 1.418", "H -1.021 -3.597 2.122", "H -1.638 -4.199 -1.493", "H 1.827 -3.562 -2.283", "H 1.745 -4.132 0.030", "H 0.320 3.429 2.458", "H -1.113 3.014 2.858", "H 2.141 2.985 1.197", "H 0.935 3.315 0.287", "H -1.418 -0.293 -3.484", "H -1.450 -1.290 -2.015"], "the products' complex": ["Si -1.114 -2.305 0.950", "Si 1.188 -2.062 0.570", "Si 1.981 0.073 1.156", "Si 0.344 1.764 1.081", "Si -1.762 1.470 0.066", "Si -2.339 -0.775 -0.339", "Si -1.857 -1.176 -2.599", "Si 0.428 -0.764 -2.933", "Si 1.616 -2.377 -1.715", "F -0.435 0.746 2.504", "O -2.806 0.436 3.673", "O 1.083 2.777 -0.202", "O 3.553 3.692 0.425", "H -1.518 -3.684 0.545", "H -1.429 -2.171 2.398", "H 1.916 -3.123 1.330", "H 3.162 0.346 0.279", "H 2.520 -0.034 2.546", "H 0.480 2.872 2.064", "H -1.901 2.190 -1.237", "H -2.818 2.037 0.960", "H -3.798 -1.001 -0.111", "H -2.687 -0.290 -3.464", "H -2.143 -2.585 -2.992", "H 0.791 -0.784 -4.378", "H 1.176 -3.725 -2.172", "H 3.080 -2.269 -1.977", "H -1.936 0.566 3.226", "H -3.427 0.964 3.151", "H 2.655 3.344 0.179", "H 1.126 2.354 -1.074", "H 4.109 2.902 0.490", "H 0.760 0.588 -2.401"], "saddle 3": ["Si 2.165 0.280 2.484", "Si 3.071 -0.049 0.345", "Si 2.255 1.594 -1.130", "Si 0.065 2.312 -0.642", "Si -1.252 1.462 1.118", "Si -0.145 -0.125 2.459", "Si -0.612 -2.198 1.467", "Si 0.065 -1.997 -0.776", "Si 2.400 -2.128 -0.511", "F 0.664 3.602 0.389", "O -3.380 0.704 -2.207", "O -3.993 -1.645 -0.866", "O -0.676 0.834 -1.831", "H 2.821 -0.648 3.451", "H 2.444 1.666 2.961", "H 4.560 0.065 0.433", "H 2.344 1.038 -2.515", "H 3.182 2.763 -1.085", "H -0.575 3.244 -1.606", "H -2.513 0.826 0.641", "H -1.659 2.607 1.986", "H -0.665 -0.041 3.859", "H -2.093 -2.391 1.582", "H 0.003 -3.311 2.253", "H -0.341 -3.291 -1.440", "H 3.107 -2.302 -1.817", "H 2.904 -3.225 0.372", "H -3.779 1.454 -1.740", "H -2.406 0.804 -2.060", "H -3.455 -1.647 -0.060", "H -3.767 -0.795 -1.314", "H -0.325 0.882 -2.737", "H -0.409 -0.343 -1.463"]}, "run_times": ["search by a learned potential (OrbMol-v2) plus a model of solvation (33 atoms): 1,126 s on 32 vCPUs (AMD EPYC).", "convergence of saddles, with the descents to their ends, by B3LYP-D4 in C-PCM water, in PySCF, 5 runs (33 atoms): 925 to 1,989 s each on 16 vCPUs (AMD EPYC, Intel Xeon).", "relaxation of the lowest candidates by B3LYP-D4 in C-PCM water, in PySCF, 7 runs (23 to 33 atoms): 46 to 1,331 s each on 16 vCPUs (AMD EPYC, Intel Xeon).", "vibrations by B3LYP-D4 in C-PCM water, in PySCF, 22 runs (23 to 33 atoms): 396 to 1,497 s each on 32 vCPUs (AMD EPYC, Intel Xeon).", "search by a learned potential (OrbMol-v2) plus a model of solvation, 3 runs (10 to 25 atoms): 33 to 170 s each on 16 vCPUs (AMD EPYC, Intel Xeon).", "relaxation of the lowest candidates by B3LYP-D4 in C-PCM water, in PySCF, 2 runs (2 to 10 atoms): 12 to 149 s each on 4 vCPUs (AMD EPYC, Intel Xeon).", "vibrations by B3LYP-D4 in C-PCM water, in PySCF, 2 runs (2 to 10 atoms): 7 to 75 s each on 4 vCPUs (AMD EPYC, Intel Xeon).", "search by a learned potential (OrbMol-v2) plus a model of solvation (2 atoms): 11 s on 4 vCPUs (AMD EPYC).", "def2-TZVPD single points in PySCF, in four functionals in SMD water, and in ωB97M-V also in C-PCM and a vacuum, 10 runs (33 atoms): 917 to 1,393 s each on 8 vCPUs (AMD EPYC, Intel Xeon).", "def2-TZVPD single points in PySCF, in four functionals in SMD water, and in ωB97M-V also in C-PCM and a vacuum, 4 runs (2 to 25 atoms): 11 to 1,192 s each on 4 vCPUs (AMD EPYC, Intel Xeon)."]}